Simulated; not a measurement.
{"formula": "FePd4In", "space_group": "C2/m", "property": "electric field gradients and quadrupole couplings", "method": {"name": "r²SCAN", "program": "our DFT code", "known_error": "In our tests on 74 crystals, none a known magnet or with a U, 83 quadrupole couplings lay typically 10% from the measured ones, but small ones can be far off, and in four salts with nearly degenerate d orbitals Fe's Mössbauer splittings were mostly 1.6 to 3 times too large."}, "notes": ["The gradients are for atoms at rest. Vzz is the tensor's principal value of largest size. A coupling is the size of eQVzz/h, for the isotope's tabulated quadrupole moment Q (Stone, IAEA, INDC(NDS)-0833, 2021). A site's number counts its element's sites in the structure's order.", "Spin–orbit coupling is left out, which can move the gradients at and beside In. In our tests it moved some heavy elements' by next to nothing, and Bi's in Bi₂Se₃ by over half.", "The gradients are those of the magnetic state, whose order, uneven filling of the orbitals or slight distortion can give a site a gradient or an asymmetry that the structure's symmetry forbids. Where it makes a site's atoms differ, the largest is given. An NQR line leaves out the hyperfine field of that order, which would split it.", "The remaining notes are on the crystal's structure and ground state.", "r²SCAN puts the magnetic metals Cr, Fe and Co too low in energy beside many of their compounds, so one that has been made can seem unstable, most of all where that element is among its competing phases.", "r²SCAN can give a metal moments that are too large, or that the real one lacks, and can choose the wrong order."], "caution": "Some of these results are doubtful; see the notes after them.", "structure": {"cell": {"a": 4.711, "b": 8.596, "c": 4.686, "beta": 104.01}, "sites": [["Fe", "2a", 0, 0, 0], ["Pd", "4g", 0, 0.3352, 0], ["Pd", "4h", 0, 0.1603, 0.5], ["In", "2d", 0, 0.5, 0.5]], "relaxed_in": "r²SCAN", "starting_structure": "a calculated one from the Alexandria database"}, "values": {"sites": {"Fe": {"Vzz_1e21_V_per_m2": -1.53, "asymmetry": 0.52}, "Pd1": {"Vzz_1e21_V_per_m2": 2.37, "asymmetry": 0.07, "isotope": "105Pd", "quadrupole_coupling_size_MHz": 37.8, "highest_NQR_line_MHz": 11.3}, "Pd2": {"Vzz_1e21_V_per_m2": 2.59, "asymmetry": 0.53, "isotope": "105Pd", "quadrupole_coupling_size_MHz": 41.3, "highest_NQR_line_MHz": 11.8}, "In": {"Vzz_1e21_V_per_m2": -3.33, "asymmetry": 0.73, "Vzz_axis": "at 43° to its shortest bond (to Pd)", "isotope": "115In", "quadrupole_coupling_size_MHz": 62.2, "highest_NQR_line_MHz": 9.9}}}, "ground_state": {"method": "r²SCAN", "program": "our DFT code", "energy_above_hull_meV_per_atom": 75, "magnetic_order": "ferromagnetic"}, "notes_on_the_results": {"notes": ["By Löwdin's projections, In's p orbital along the axis of Vzz holds 0.81 electrons, and the two across it 0.78 each on average. These counts move charge from anions to cations, so they compare only between sites with like neighbours, and to about 0.03 electron. In our tests an imbalance of under 0.2 electron followed the gradient poorly.", "The gradient at Pd1 and Pd2 is what is left of large parts that cancel. In our repeats of gradients over 0.3 × 10²¹ V/m² that passed our other checks, our DFT code's and VASP's sizes differed by over a quarter at 3 of 36 sites of Pd and 12 of 55 of Pt.", "At Fe, Pd1 and Pd2, a coarser mesh of k-points may change the gradient by up to a quarter, or by 0.04 × 10²¹ V/m² where it is small."]}, "run_times": {"this_property": ["Our DFT code, r²SCAN single point with electric field gradients, 2 runs (6 atoms, spin-polarised): 53 s (2,112 k-points) and 2.5 min (4,500 k-points) on 16 vCPUs (AMD EPYC).", "Our DFT code, r²SCAN single point (6 atoms, 972 k-points, spin-polarised): 54 s on 16 vCPUs (AMD EPYC).", "Together these used 69 vCPU-minutes."]}}